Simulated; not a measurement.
{"formula": "Li3IrF7", "space_group": "Cm", "property": "Bader charges", "method": {"name": "r²SCAN, with Bader's analysis of the density", "program": "our DFT code", "known_error": "In our tests on over 100 crystals, our DFT code's and VASP's mean charges of an element differed by 0.01 e in the median, and by about 0.3 e at most, in perchlorates, where our DFT code's match a calculation with all the electrons."}, "notes": ["Sites are numbered by element in the order of the structure's list, and are given only where an element's atoms differ by 0.05 e or more.", "A Bader charge is not an oxidation state: in a salt it's usually smaller, and in an alloy it also counts how the atoms share the space.", "Our own script averages the atoms' charges, and gives any maximum of the density on a bond between two like atoms of a non-metal or metalloid to those atoms.", "The values leave out spin–orbit coupling.", "The remaining notes are on the crystal's structure and ground state.", "The magnetic orders were compared without spin–orbit coupling, which is strong on Ir, and can change which is lowest.", "r²SCAN can choose the wrong magnetic order, or give one to a crystal that really has none."], "caution": "The crystal's structure or ground state is in some doubt; see the notes after the results.", "values": {"mean_charges_e": {"Li": 0.92, "Ir": 2.19, "F": -0.71}, "charges_of_unlike_sites_e": {"F1": -0.89, "F2": -0.65, "F3": -0.66, "F4": -0.67, "F5": -0.7}, "mean_basin_volumes_Å3": {"Li": 3.2, "Ir": 12.2, "F": 16.0}}, "structure": {"cell": {"a": 6.892, "b": 7.31, "c": 5.612, "beta": 107.6}, "sites": [["Li", "2a", 0, 0, 0], ["Li", "4b", 0.1032, 0.2244, 0.4172], ["Ir", "2a", 0.4762, 0, 0.8252], ["F", "2a", 0.021, 0, 0.3202], ["F", "2a", 0.2073, 0, 0.8553], ["F", "2a", 0.7393, 0, 0.7727], ["F", "4b", 0.0531, 0.3078, 0.0766], ["F", "4b", 0.3992, 0.1907, 0.5658]], "relaxed_in": "r²SCAN", "starting_structure": "a calculated one from the Alexandria database"}, "ground_state": {"method": "r²SCAN", "program": "our DFT code", "energy_above_hull_meV_per_atom": 67, "magnetic_order": "ferromagnetic", "kind_of_order_is_decided_in_this_method": false}, "notes_on_the_results": {"notes": ["The remaining notes are on the crystal's structure and ground state.", "The magnetic order is undecided, since the lowest states are too close to rank with confidence.", "Without a U, the gap in r²SCAN of a compound with moments on an open d shell can be several times too narrow."]}, "run_times": {"this_property": ["Our DFT code, r²SCAN single point with Bader charges (11 atoms, 288 k-points, spin-polarised): 38 s on 16 vCPUs (Intel Xeon)."]}}